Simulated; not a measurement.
{"material": "amorphous Zr₇₄B₁₇Si₉", "nominal_atomic_percent": {"B": 17.0, "Si": 9.0, "Zr": 74.0}, "how_its_cells_were_made": "The learned potential PET-MAD-S 1.6 cooled 6 melts of about 100 atoms (starting temperature 3800 to 4200 K) at 110 to 120 K/ps, with its pressure corrected to DFT's, to 45% of their starting temperature, and then to 300 K in a few ps. VASP, in r²SCAN at one k-point, without spin, then relaxed each glass's atoms and volume at 0 K. So fast a quench leaves more disorder than a real glass has, and the composition may really crystallise or unmix.", "cell": "Number 5 of 6. One cell's values scatter about the glass's.", "atoms_in_the_cell": {"B": 16, "Si": 9, "Zr": 72}, "structure": {"method": "A learned potential's quench, relaxed in r²SCAN by VASP.", "cubic_cell_side_angstrom": 12.4, "positions_angstrom": {"B": [[9.0, 9.03, 9.75], [3.96, 4.75, 7.32], [2.3, 3.01, 3.18], [8.92, 5.76, 8.28], [7.43, 12.09, 9.79], [0.95, 2.16, 2.8], [5.7, 6.8, 0.18], [3.11, 7.93, 10.57], [6.44, 10.16, 3.58], [6.67, 6.5, 1.6], [1.72, 1.93, 6.8], [9.91, 6.92, 3.77], [12.02, 4.48, 5.29], [6.26, 6.12, 11.04], [5.39, 4.13, 6.57], [11.44, 9.94, 1.8]], "Si": [[2.9, 10.51, 2.35], [9.54, 11.05, 6.42], [9.44, 2.36, 8.91], [6.01, 1.32, 1.01], [0.2, 9.37, 5.44], [1.44, 6.36, 1.03], [0.3, 6.7, 8.04], [9.19, 3.32, 0.3], [9.35, 9.53, 1.28]], "Zr": [[7.88, 1.31, 11.39], [9.85, 4.09, 4.5], [9.43, 1.48, 6.4], [0.26, 11.81, 3.15], [6.95, 1.35, 8.17], [0.84, 7.62, 10.97], [4.63, 11.46, 0.13], [7.8, 8.1, 3.07], [7.4, 7.3, 8.89], [11.44, 5.09, 0.02], [10.77, 4.53, 7.47], [5.0, 12.1, 3.13], [11.18, 2.2, 11.08], [7.6, 11.88, 4.81], [1.24, 9.3, 7.98], [3.08, 6.63, 8.65], [12.26, 1.94, 8.34], [0.63, 4.81, 3.2], [1.75, 3.52, 0.47], [0.36, 4.65, 9.95], [6.61, 5.08, 3.78], [0.9, 10.66, 0.45], [7.85, 10.44, 11.41], [2.72, 10.27, 10.51], [10.27, 9.5, 4.05], [5.13, 11.78, 6.19], [7.46, 10.41, 8.19], [4.15, 6.2, 2.24], [1.43, 4.39, 6.79], [11.24, 2.34, 1.81], [2.39, 7.39, 5.75], [11.13, 7.51, 1.61], [2.86, 1.24, 4.76], [2.52, 0.83, 1.57], [0.07, 11.57, 9.78], [7.73, 11.6, 1.93], [3.68, 5.69, 11.53], [5.57, 4.64, 9.16], [10.46, 11.98, 0.46], [3.63, 4.36, 4.87], [2.74, 3.58, 9.46], [2.4, 12.28, 7.97], [7.28, 9.11, 5.85], [8.97, 5.43, 1.98], [10.86, 9.47, 11.3], [8.58, 4.57, 10.37], [3.24, 8.41, 0.54], [9.78, 11.94, 9.17], [5.38, 8.47, 10.64], [6.05, 2.17, 5.06], [7.77, 4.08, 7.07], [4.61, 2.23, 11.19], [8.83, 6.72, 5.96], [10.48, 6.86, 9.85], [4.53, 8.78, 4.06], [10.17, 0.33, 3.9], [4.41, 9.24, 7.53], [5.92, 9.06, 1.33], [10.5, 8.91, 7.64], [11.76, 6.8, 5.27], [12.39, 2.2, 5.05], [2.55, 10.62, 5.16], [4.51, 3.13, 2.35], [1.84, 0.96, 10.98], [8.0, 2.34, 2.62], [5.13, 11.88, 9.59], [6.46, 4.36, 0.38], [5.49, 6.55, 6.36], [1.11, 8.49, 2.99], [8.16, 7.35, 12.12], [4.11, 2.28, 7.42], [12.16, 11.82, 6.5]]}}, "density": {"method": "The volume that VASP's r²SCAN gave after the learned potential's quench.", "known_error": "Against 31 measured amorphous metals it was 3% high on average, and its root-mean-square error in a change was 9%.", "g_per_cm3": 6.09}, "resistivity": {"method": "Calculated by the Kubo–Greenwood formula, in r²SCAN without spin, by our plane-wave PAW DFT code, at 500 eV on a shifted 3×3×3 mesh. The formula's delta function is broadened to a half-width of 0.1 eV at 1/e of its height. The conductivity is averaged over the axes. The structure is VASP's relaxed one, with no thermal motion, so the temperature enters only by the Fermi function. Spin–orbit coupling, localisation beyond the cell, and a real sample's impurities, voids and surfaces are left out.", "known_error": "It narrowly missed our bar on 93 measured amorphous metals with under 40% of Mn, Fe and Co. It was about 10% low on average, and the root-mean-square error of the logarithm was 26% (32% among films), against 53% for one constant. By a split made afterwards, the 71 that are based on transition metals give 21% against 28%, with 83% of clearly different pairs in the right order, where our bar is 85%. All ten that measure over 300 µΩ cm came out at 0.4 to 0.7 of that. Only one of the 93 held nitrogen, and none was a boride or phosphide of an early transition metal.", "cautions": ["Some of these results are doubtful; see the notes after them."], "at_300_k_microohm_cm": 186.0, "at_other_broadenings_microohm_cm": {"0.05 eV": 196.0, "0.2 eV": 178.0, "0.4 eV": 171.0}, "notes_on_the_results": {"cautions": ["In this cell, the program found no broadening at which the conductivity is level at 300 K.", "Among the checked alloys that were calculated at 100 to 200 µΩ cm, one constant did as well as this method (22%), so a small difference from another such alloy may not be real."]}}, "density_of_states": {"method": "Our sums over the same levels, in r²SCAN without spin, by our plane-wave PAW DFT code, each broadened by exp(−x²/s²) with s = 0.15 eV, and counting both spins.", "known_error": "It wasn't checked against measurements. A measured Sommerfeld coefficient is larger than the bare one, by the electrons' coupling to vibrations and spins.", "at_the_fermi_level_per_ev_and_atom": 0.85}, "run_times": ["r²SCAN ground state and Kubo–Greenwood sums in our DFT code (97 atoms): 278 s on 16 vCPUs (AMD EPYC)."]}